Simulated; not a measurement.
{"formula": "V4Ru3Ir", "space_group": "Pmmm", "property": "magnetic ordering temperature, exchange couplings and magnons", "method": {"name": "r²SCAN linear response, with a classical Monte Carlo", "program": "The DFT code and UppASD 6.0.2"}, "notes": ["The spins are turned slightly, with all the electrons free to relax, and the energy is mapped on E = −Σ J e·e over pairs of unit vectors, so a positive J favours parallel spins.", "The Curie–Weiss temperature is much rougher than an ordering temperature, and can have the wrong sign where couplings compete.", "A coupling's neighbours are the number of such pairs that an atom of its first site has, on average.", "An element's sites are numbered as they come in the structure.", "The values leave out spin–orbit coupling.", "The remaining notes are on the crystal's structure and ground state.", "r²SCAN can give a metal moments that are too large, or that the real one lacks, and can choose the wrong order."], "values": {"curie_temperature_K": 557, "mean_field_temperature_K": 670, "curie_weiss_temperature_K": 669, "model_keeps_the_order": true, "magnon_bandwidth_meV": 722, "spin_wave_stiffness_meV_Å2": 1190, "exchange_stiffness_pJ_per_m": 19, "mean_spins_with_what_they_induce_μB": {"V1": 0.85, "V2": 1.27, "V3": 1.06}, "chief_couplings": [{"pair": "V1–V3", "distance_Å": 2.97, "neighbours": 4, "J_meV": 21.5}, {"pair": "V1–V3", "distance_Å": 4.25, "neighbours": 8, "J_meV": -3.8}, {"pair": "V2–V3", "distance_Å": 3.02, "neighbours": 4, "J_meV": 26.2}, {"pair": "V2–V3", "distance_Å": 4.28, "neighbours": 8, "J_meV": -2.9}, {"pair": "V1–V1", "distance_Å": 3.03, "neighbours": 2, "J_meV": 14.7}, {"pair": "V2–V2", "distance_Å": 3.03, "neighbours": 2, "J_meV": 24.0}, {"pair": "V2–V2", "distance_Å": 5.21, "neighbours": 4, "J_meV": 8.5}, {"pair": "V3–V3", "distance_Å": 3.03, "neighbours": 2, "J_meV": 19.0}, {"pair": "V3–V3", "distance_Å": 4.17, "neighbours": 1, "J_meV": -1.4}]}, "structure": {"cell": {"a": 3.033, "b": 4.241, "c": 8.465}, "sites": [["V", "1a", 0, 0, 0], ["V", "1c", 0, 0, 0.5], ["V", "2r", 0, 0.5, 0.2461], ["Ru", "1f", 0.5, 0.5, 0], ["Ru", "2s", 0.5, 0, 0.251], ["Ir", "1h", 0.5, 0.5, 0.5]], "relaxed_in": "r²SCAN", "starting_structure": "a calculated one from the Alexandria database"}, "ground_state": {"method": "r²SCAN", "program": "dft", "energy_above_hull_meV_per_atom": 76, "magnetic_order": "ferromagnetic"}, "notes_on_the_results": {"notes": ["In this calculation it is a metal. The moments on Ru1 (0.15 μB), Ru2 (0.13 μB) and Ir (0.27 μB) count as induced, and not as spins. Induced moments are by Hirshfeld's partitioning.", "All of one atom's couplings add up to: V1 +136, V2 +201, V3 +169 meV. The model fades them out between 12 and 24 Å, and each sum is of the faded ones, though the chief couplings are given whole. Couplings that aren't listed change these sums markedly.", "In the model this order is stable against every small turn, so no spiral, canting or other order lies lower.", "Pairs with the small moments of V1 and V3 carry 91% of the couplings. Such moments change their size as they turn, which the model leaves out, so the temperatures are rough. Couplings that oppose this order cancel 34% of those that favour it. The Monte Carlo's figure is sensitive to errors in that share.", "The magnons are from linear spin-wave theory without anisotropy. Their stiffness is the geometric mean of three principal values that run from 1100 to 1300 meV Å². The higher magnons would be broadened by the electrons' spin flips.", "The response is on a k-mesh of 768 points, with a smearing of 0.1 eV.", "A metal's distant couplings converge slowly. In our test on 142 metals of up to 16 atoms, by the force theorem, a k-mesh 1.5 times as fine, with the couplings faded out by 36 Å, changed the mean-field temperature by a median 1%. It changed those stiffnesses and magnon speeds that we would give as values by a median 3%, and one in ten by over 14%, and it reversed the order's stability against small turns in 9 of the metals."]}, "run_times": {"this_property": ["r²SCAN single point (8 atoms, 140 k-points, spin-polarised, light settings): 7 s on 4 vCPUs (Intel Xeon).", "r²SCAN single point with exchange couplings (8 atoms, 768 k-points, spin-polarised): 8.9 min on 8 vCPUs (Intel Xeon).", "UppASD, classical Heisenberg Monte Carlo temperature scan with the model's ground state and spin waves (4 spins and 4,212 couplings per cell, supercells of some thousands of spins): 8.6 min on 4 vCPUs (AMD EPYC).", "Together these used 1.8 vCPU-hours."]}}